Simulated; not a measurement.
{"formula": "Gd6C3Cl5", "space_group": "C2/m", "property": "altermagnetism and spin splitting", "method": {"name": "r²SCAN", "program": "dft", "known_error": "Its classing of a given order agreed with a second analysis for all 137 antiferromagnets in our tests, so it is as sure as the calculated order and structure."}, "notes": ["These values belong to the calculated collinear order, which may well not be the real one, and another order would have others.", "The remaining notes are on the crystal's structure and ground state.", "Without a U, r²SCAN can turn an insulating oxide or halide with moments into a metal.", "r²SCAN can choose the wrong magnetic order in a metal."], "caution": "The crystal's structure or ground state is in some doubt; see the notes after the results.", "structure": {"cell": {"a": 16.5, "b": 3.696, "c": 12.822, "beta": 127.56}, "sites": [["Gd", "4i", 0.072, 0, 0.7176], ["Gd", "4i", 0.1819, 0, 0.0439], ["Gd", "4i", 0.4556, 0, 0.8405], ["C", "2a", 0, 0, 0], ["C", "4i", 0.3761, 0, 0.1277], ["Cl", "2d", 0, 0.5, 0.5], ["Cl", "4i", 0.1242, 0, 0.3696], ["Cl", "4i", 0.2496, 0, 0.7445]], "relaxed_in": "r²SCAN", "starting_structure": "a measured one from the Crystallography Open Database"}, "values": {"is_altermagnet": false, "largest_spin_moment_within_a_sphere_μB": 7.01}, "ground_state": {"method": "r²SCAN", "program": "dft", "energy_above_hull_meV_per_atom": 0, "magnetic_order": "antiferromagnetic", "kind_of_order_is_decided_in_this_method": false}, "notes_on_the_results": {"notes": ["In the calculated order, spins are opposed in all of the Gd3–Gd3 pairs at 3.40 Å and in none of the Gd2–Gd3 pairs at 3.50 Å. An element's sites are numbered as they come in the structure. The real crystal's pattern can be another.", "It isn't an altermagnet, since a translation takes one spin's atoms to the other's, which makes the two spins' bands the same at every k-point. None of the orders that were searched is one.", "The remaining notes are on the crystal's structure and ground state.", "The magnetic order is undecided, since the lowest states are too close to rank with confidence."]}}